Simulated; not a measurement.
{"formula": "Co2OF3", "space_group": "C2/m", "property": "a calculation that gave no result", "of": {"calculation": "magnetocrystalline anisotropy", "settings": {"functional": "r2SCAN", "self-consistent": false}}, "method": {"name": "magnetocrystalline anisotropy, for the crystal as relaxed in r²SCAN+U (U = 2.3 eV on Co)", "program": "dft"}, "notes": ["The remaining notes are on the crystal's structure and ground state.", "In our tests on five chlorides and bromides, the gap in r²SCAN with a U was up to 1.5 eV too narrow. We have tested no fluoride, whose gap may be several eV too narrow.", "r²SCAN+U can choose the wrong magnetic order, or give one to a crystal that really has none."], "caution": "The crystal's structure or ground state is in some doubt; see the notes after the results.", "structure": {"cell": {"a": 8.983, "b": 6.531, "c": 8.995, "beta": 93.31}, "sites": [["Co", "2a", 0, 0, 0], ["Co", "2d", 0, 0.5, 0.5], ["Co", "4i", 0.1471, 0, 0.6142], ["Co", "4i", 0.2405, 0, 0.2625], ["Co", "4i", 0.3934, 0, 0.8952], ["O", "4g", 0, 0.2806, 0], ["O", "4i", 0.278, 0, 0.4795], ["F", "4h", 0, 0.1912, 0.5], ["F", "4i", 0.0101, 0, 0.2334], ["F", "4i", 0.2252, 0, 0.0351], ["F", "4i", 0.4699, 0, 0.2713], ["F", "8j", 0.2424, 0.3087, 0.2416]], "relaxed_in": "r²SCAN+U (U = 2.3 eV on Co)", "starting_structure": "a calculated one from the Materials Project"}, "ground_state": {"method": "r²SCAN+U", "program": "dft", "energy_above_hull_meV_per_atom": 69, "magnetic_order": "ferrimagnetic", "kind_of_order_is_decided_in_this_method": false}, "notes_on_the_results": {"notes": ["The anisotropy is not settled, since the spins' response to spin–orbit coupling comes out unstable. An unstable response may be the method's fault, or the calculated collinear order may be no minimum.", "The remaining notes are on the crystal's structure and ground state.", "Another structure of this formula, one from the Materials Project in space group Imma, lies 8 meV per atom below the crystal."]}, "run_times": {"this_calculation": ["r²SCAN single point with force-theorem magnetic anisotropy, stopped by an error, 3 runs (24 atoms, 63 k-points, spin-polarised): 86 s to 3.0 min each on 16 vCPUs (Intel Xeon), summing to 5.9 min."]}}